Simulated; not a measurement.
{"step": "SiHN(C(CH3)(NCH3))(CH3)* → SiN(C(CH3)(NCH3))(CH3)* + H*", "face": "CsCl-type RuSi(110)", "about": "Part of a network of reactions for the thermal atomic layer deposition of RuSi on itself. The slab was cut from the crystal at rev-vdW-DF2's lattice (a = 2.931 Å), and is 6.3 Å thick, with its lowest 50% of atoms held and Ru and Si outermost. In rev-vdW-DF2 it had the lowest surface energy of 8 endings of 5 low-index faces that aren't polar, each in its smallest cell, at chemical potentials midway between those of the film's equilibria with its two neighbouring solids. In rev-vdW-DF2's tests of this slab with Cl, CO and an adatom, a finer k-mesh than the energies' moved an energy of adsorption by up to 0.03 eV (1.5%), a wider cell (where the site was the same) by 0.02 eV (1.1%), and more held layers by 0.04 eV (2.2%), where the percentages are of those energies' mean size. The film is taken to be this form of the crystal, though it may grow in another, or be amorphous.", "method": "Plane-wave PAW DFT in our DFT code. rev-vdW-DF2 made the structures and vibrations, from starts that learned potentials proposed, and r²SCAN+rVV10, optB88-vdW and RPBE are single points on those structures. optB88-vdW is close kin to rev-vdW-DF2, so their agreement shows little, and RPBE has no dispersion, so it binds large fragments too weakly. A star marks what is adsorbed. Each fragment is alone in its cell on a clean face, where a film that grows is crowded and rough. Energies are electronic, with no zero-point energy unless they say so. The slab is Ru32Si32, with its lowest 32 atoms held, in a cell of 0.97 nm² by 25 Å, with a dipole correction. Its k-mesh is 2×2 shifted for structures and 3×3 for energies, which are extrapolated from a Gaussian smearing of 0.2 eV. Each energy had a search for lower electronic states. rev-vdW-DF2's also tested for a magnet, and the other methods have spin only where it found one. Wavenumbers are with the slab held still, so by the reduced mass the stretch of a bond to one of its atoms is too low, by up to about half where that atom is much the lighter. Reactants and products are each at their lowest found, and apart, from runs that aren't among those timed here. Atoms count as bonded within 1.22 times the sum of their covalent radii plus 0.1 Å, and hollows of different stacking aren't told apart.", "search": "The learned potential PET-MAD began 18 scans and 40 guesses with the bonds half made, and refined the lowest, which it also tried at 24 other places. Another learned potential climbed from 32 copies of the lowest tops. DFT tried 2 of the lowest paths, and a lower one may exist. Moves between sites and conformers are taken to be faster than the step. One calculator jumped between all these structures, which is the likely cause of any warning on its trajectory's energy.", "known_errors": ["Against 15 barriers of small molecules on Ru, Rh, Ir and NiAl, derived from measurements (three are those of functionals that match molecular beams, one of them RPBE), the mean absolute error was 0.41 eV (46% of the mean size) in rev-vdW-DF2, 0.50 (55%) in r²SCAN+rVV10, 0.35 (39%) in optB88-vdW and 0.16 (18%) in RPBE. On average rev-vdW-DF2 put the 7 from the gas 0.56 eV (77%) too low, the 5 splittings on the surface 0.29 eV (31%) too low and the 3 recombinations 0.28 eV (22%) too high. In rev-vdW-DF2, 29 differences between them of over 0.2 eV (0.87 on average) were 58% off, and 86% had the right sign. So rev-vdW-DF2 missed our pass mark (0.2 eV and 25%, with differences under 50% off and 85% right in sign). RPBE met it. Trends between faces are barely tested. No measured case had a halogen, a precursor or a large ligand, or was on Mo or a silicide.", "A random 162 steps were searched again on PET-MAD alone, about three times as hard and from another seed. In rev-vdW-DF2 its top was over 0.1 eV lower (about 14% of a typical barrier) in 24, and that much higher in 11. Only 10 of the lower ones were converged saddles that lead to the products, and those were at most 0.5 eV lower.", "As a test of the program alone, VASP made r²SCAN+rVV10 single points on the same structures for 1099 steps of smaller fragments without spin. Its barriers differed from our DFT code's by a mean 0.004 eV (0.6% of their mean size), and by at most 0.03."], "outcome": "The top is a saddle that was converged on DFT's forces, with a negative curvature along its mode. DFT relaxations from its two sides gave the structures before and after it. Those could stop at 0.05 eV/Å, so either may be a shelf and no true minimum.", "top_above_the_reactants_eV": {"rev-vdW-DF2": 1.29, "r²SCAN+rVV10": 1.29, "optB88-vdW": 1.49, "RPBE": 2.04, "range": "0.75 eV, 49% of their mean size (0.20 eV without RPBE)"}, "reaction_energy_eV": {"rev-vdW-DF2": 0.33, "r²SCAN+rVV10": 0.35, "optB88-vdW": 0.4, "RPBE": 0.35, "range": "0.07 eV, 20% of their mean size (0.07 eV without RPBE)", "signs": "agree"}, "rates": {"about": "By transition-state theory, at kT/h over the highest in free energy of the top and the two sides, with no tunnelling, diffusion or count of equivalent paths. Where two fragments meet, a constant is per site, and is to be multiplied by both coverages. The adsorbate's atoms vibrate harmonically on a rigid slab, with imaginary modes and those under 50 cm⁻¹ raised to that, which understates the entropy of what is loosely bound.", "°C": [200, 300, 400], "forward": {"rev-vdW-DF2_zero_point_change_to_the_top_eV": -0.11, "rev-vdW-DF2_prefactor_over_the_top_at_300_°C_per_s": "2.1e+11", "log10_rate_constant_per_s": {"rev-vdW-DF2": [-1.2, 1.0, 2.6], "r²SCAN+rVV10": [-1.3, 1.0, 2.5], "optB88-vdW": [-3.3, -0.8, 1.1], "RPBE": [-9.2, -5.6, -3.0], "range": [8.0, 6.6, 5.6], "range_without_RPBE": [2.1, 1.8, 1.5]}}, "backward": {"rev-vdW-DF2_zero_point_change_to_the_top_eV": -0.07, "rev-vdW-DF2_prefactor_over_the_top_at_300_°C_per_s": "1.1e+11", "log10_rate_constant_per_s": {"rev-vdW-DF2": [1.6, 3.2, 4.4], "r²SCAN+rVV10": [1.7, 3.3, 4.5], "optB88-vdW": [0.2, 2.1, 3.4], "RPBE": [-6.1, -3.1, -1.0], "range": [7.8, 6.4, 5.5], "range_without_RPBE": [1.5, 1.2, 1.1]}}}, "in_rev-vdW-DF2": {"apart": {"SiHN(C(CH3)(NCH3))(CH3)*": "N to 1 Si; Si to 2 Ru and 1 Si", "SiN(C(CH3)(NCH3))(CH3)*": "N to 1 Si; Si to 2 Ru and 1 Si", "H*": "H to 1 Ru"}, "along_the_path": {"before": {"eV_against_the_top_on_the_structures_mesh": -1.16, "parting_Si16–H17_Å": 1.51, "bonded": "N to 1 Ru and 1 Si; C to 1 Si; N to 1 Ru; Si to 2 Ru and 1 Si"}, "top": {"eV_against_the_top_on_the_structures_mesh": 0.0, "parting_Si16–H17_Å": 2.09, "bonded": "N to 1 Ru and 1 Si; C to 1 Si; N to 1 Ru; Si to 2 Ru and 1 Si; H to 1 Si"}, "after": {"eV_against_the_top_on_the_structures_mesh": -0.52, "parting_Si16–H17_Å": 3.35, "bonded": "N to 1 Ru and 1 Si; C to 1 Si; N to 1 Ru; Si to 2 Ru and 1 Si; H to 1 Ru"}}, "at_the_top": {"bonds_to_the_slab_Å": {"N5–Si(s)": [1.87], "N5–Ru(s)": [2.26], "C6–Si(s)": [1.98], "N11–Ru(s)": [2.2], "Si16–Ru(s)": [2.33, 2.62], "Si16–Si(s)": [2.56], "H17–Si(s)": [1.68]}, "own_bonds_Å": {"C1–N5": 1.48, "N5–C6": 1.48, "C6–C7": 1.52, "C6–N11": 1.5, "N11–C12": 1.48, "N11–Si16": 1.85}, "bader_charge_e": -1.35, "bader_charges_e": {"C1": 0.3, "N5": -1.28, "C6": 0.02, "C7": 0.01, "N11": -1.28, "C12": 0.3, "Si16": 0.94}, "work_function_eV": {"clean": 5.14, "with_it": 3.98}, "d_band_centre_of_the_bonded_atoms_when_clean_eV": -1.33, "largest_move_of_a_slab_atom_Å": 0.25, "wavenumbers_cm-1": "758i 131 139 152 201 207 216 247 265 267 292 295 310 333 348 358 451 523 587 605 711 747 816 1001 1005 1054 1071 1080 1104 1114 1135 1166 1277 1345 1382 1390 1411 1422 1423 1434 1437 1451 2911 2914 2926 2978 2985 2990 2999 3000 3004", "structure_Å": "C1 0.00 0.00 2.68; H2 0.39 -0.94 3.10; H3 0.86 0.59 2.31; H4 -0.50 0.57 3.47; N5 -0.90 -0.28 1.53; C6 -2.23 -0.85 1.84; C7 -2.20 -1.83 3.00; H8 -1.43 -2.60 2.82; H9 -3.17 -2.35 3.07; H10 -1.99 -1.35 3.97; N11 -3.25 0.24 2.02; C12 -2.99 1.26 3.06; H13 -3.88 1.91 3.14; H14 -2.14 1.90 2.77; H15 -2.81 0.80 4.04; Si16 -5.00 -0.34 1.83; H17 -6.69 0.84 1.52; Si(s) -0.93 0.88 0.06; Ru(s) 0.07 -1.53 -0.09; Si(s) -2.67 -1.66 0.09; Ru(s) -3.66 0.96 -0.02; Si(s) -6.08 1.05 -0.04; Ru(s) -5.15 -1.60 -0.14"}}, "run_times": ["a search for a fragment's poses with the learned potential PET-MAD (81 atoms): 592 s on 16 vCPUs (Intel Xeon).", "a search for a step's saddles with the learned potential PET-MAD (81 atoms): 1,023 s on 16 vCPUs (Intel Xeon).", "rev-vdW-DF2 search for a saddle and its ends in our DFT code, with the learned potential PET-MAD choosing the steps (81 atoms): 3,929 s on 16 vCPUs (Intel Xeon).", "rev-vdW-DF2 relaxation of a slab in our DFT code (64 atoms): 22 s on 16 vCPUs (AMD EPYC).", "rev-vdW-DF2 single point on a slab in our DFT code, with a search for lower electronic states, 3 runs (64 to 81 atoms): 13 to 175 s each on 16 vCPUs (AMD EPYC).", "r²SCAN+rVV10 single point on a slab in our DFT code, with a search for lower electronic states, 2 runs (64 to 81 atoms): 79 to 143 s each on 16 vCPUs (AMD EPYC, Intel Xeon).", "optB88-vdW single point on a slab in our DFT code, with a search for lower electronic states, 2 runs (64 to 81 atoms): 22 to 61 s each on 16 vCPUs (AMD EPYC, Intel Xeon).", "RPBE single point on a slab in our DFT code, with a search for lower electronic states, 2 runs (64 to 81 atoms): 19 to 40 s each on 16 vCPUs (AMD EPYC, Intel Xeon).", "searches for saddles and their ends with a learned potential, and not DFT (81 atoms): 18 s on one shared H100.", "rev-vdW-DF2 force constants of an adsorbate by finite differences in our DFT code, 3 runs (81 atoms): 516 to 664 s each on 16 vCPUs (AMD EPYC, Intel Xeon)."]}